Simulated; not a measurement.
{"material": "amorphous Sb₅₀Ga₁₂Te₃₈", "nominal_atomic_percent": {"Ga": 12.0, "Sb": 50.0, "Te": 38.0}, "how_its_cells_were_made": "A learned potential (a NEP) cooled 6 melts of about 100 atoms (starting temperature 1200 K) at 0.7 K/ps, under 0.3 GPa, and another, PET-MAD, annealed them. VASP, in r²SCAN+rVV10 without spin, then relaxed each glass's atoms and volume at 0 K. The melts were cooled under a load, which was chosen to bring six trial glasses near their measured densities. So fast a quench leaves more disorder than a real glass has, and the composition may really crystallise or unmix.", "cell": "Number 5 of 6. One cell's values scatter about the glass's.", "atoms_in_the_cell": {"Ga": 12, "Sb": 50, "Te": 38}, "structure": {"method": "A learned potential's quench, last relaxed in r²SCAN+rVV10 by our DFT code.", "cubic_cell_side_angstrom": 14.946, "positions_angstrom": {"Ga": [[9.03, 2.12, 7.5], [14.56, 6.42, 6.65], [3.67, 7.62, 14.34], [4.04, 6.38, 3.47], [10.66, 6.87, 12.51], [7.63, 1.2, 10.19], [11.79, 10.57, 14.08], [10.19, 13.31, 11.87], [2.44, 7.56, 9.09], [3.09, 1.73, 0.78], [7.2, 2.33, 1.24], [7.08, 5.68, 14.2]], "Sb": [[3.99, 11.19, 7.58], [13.68, 11.55, 4.04], [1.87, 12.68, 4.38], [12.19, 0.77, 8.61], [10.2, 8.17, 6.55], [14.54, 5.59, 14.38], [4.87, 2.32, 2.65], [7.71, 5.42, 3.87], [3.8, 12.48, 2.26], [11.06, 10.67, 3.17], [12.05, 6.49, 3.31], [9.49, 7.72, 3.78], [8.67, 13.62, 3.49], [1.03, 10.98, 7.3], [14.76, 10.52, 1.5], [6.02, 6.16, 1.64], [1.69, 2.99, 8.53], [5.36, 2.23, 7.49], [13.81, 3.34, 8.48], [6.64, 12.27, 11.01], [5.78, 10.35, 4.3], [1.32, 1.47, 6.03], [4.34, 13.4, 9.7], [5.36, 8.88, 1.03], [11.71, 9.1, 9.23], [13.98, 12.3, 10.8], [5.44, 14.53, 3.55], [0.14, 4.29, 2.7], [5.14, 11.5, 13.29], [3.05, 3.2, 13.56], [10.6, 3.84, 14.95], [1.09, 1.15, 10.64], [13.95, 1.19, 0.1], [8.98, 9.46, 10.18], [2.96, 11.34, 11.44], [0.18, 3.1, 13.09], [7.65, 8.63, 7.76], [11.01, 13.26, 1.7], [0.34, 7.14, 12.02], [3.66, 0.6, 11.77], [12.67, 2.98, 1.84], [12.33, 11.8, 8.46], [1.02, 13.61, 9.13], [7.3, 11.25, 6.64], [13.16, 6.18, 8.96], [3.81, 14.24, 14.94], [6.88, 9.17, 13.5], [14.22, 3.95, 5.6], [2.5, 9.71, 5.15], [10.55, 5.59, 7.81]], "Te": [[12.52, 14.52, 11.89], [5.48, 6.91, 12.42], [7.16, 3.15, 13.71], [3.7, 4.0, 4.65], [12.4, 8.91, 12.08], [7.42, 4.11, 7.01], [3.48, 14.48, 6.06], [7.22, 0.07, 7.79], [13.07, 14.23, 3.39], [7.82, 14.59, 12.27], [4.47, 9.2, 9.55], [14.37, 14.46, 6.9], [10.94, 1.06, 6.11], [1.02, 1.62, 2.37], [9.92, 2.49, 9.99], [9.98, 11.95, 5.66], [5.45, 2.74, 10.32], [12.56, 8.78, 0.93], [1.69, 13.6, 13.13], [9.48, 11.68, 13.84], [1.7, 9.14, 13.53], [5.75, 7.61, 5.14], [9.77, 12.6, 9.36], [2.24, 6.73, 6.63], [7.76, 11.17, 2.36], [10.87, 1.1, 14.43], [9.29, 7.12, 14.73], [13.5, 8.21, 5.02], [9.01, 6.56, 10.49], [11.49, 4.42, 5.17], [2.05, 7.84, 2.72], [7.05, 14.65, 1.05], [12.1, 4.7, 12.57], [9.11, 3.06, 2.8], [0.39, 9.21, 9.39], [2.4, 5.62, 10.86], [13.61, 12.34, 14.62], [2.44, 5.49, 0.46]]}}, "density": {"method": "The volume that VASP's r²SCAN+rVV10 gave after the learned potential's quench.", "known_error": "It was about 4% under the measured density in 32 chalcogenide glasses and films.", "g_per_cm3": 5.86}, "thermal_conductivity": {"method": "Calculated by the harmonic theory of Allen and Feldman, in r²SCAN+rVV10 without spin, by our plane-wave PAW DFT code. That relaxed the cell's atoms again at its volume, to 0.003 eV/Å, and found its force constants by perturbation theory, at 420 eV and Γ. They were interpolated to 4×4×4 wavevectors. The long-ranged forces of the Born charges are left out in this cell, where the filled and empty levels at that k-point, which may be a defect's, lie within 0.5 eV, and the levels there are smeared by 0.05 eV. A mode's diffusivity sums its couplings to the others by the heat flux, and we gave that sum's delta function a Gaussian's standard deviation of 0.3 meV, which is four spacings of the lower half of the modes. The modes have Bose–Einstein statistics, and the structure is frozen at every temperature. Anharmonicity, the long free paths of sound waves, any electrons' heat and a film's interfaces are left out.", "known_error": "It usually reads low, and it failed its check on changes. For about 35 chalcogenide glasses and films at room temperature, it gave a median of about 0.75 of the measured value, and 0.6 to 1.15 for eight in ten. Most bulk selenides read about 0.7, as did Ge₂Sb₂Te₅, the best-measured film, while one laboratory's films and two Te-rich glasses mostly read high. It followed the changes among bulk Ge–Ga–Se glasses, but among like tellurides it did worse than assuming none. Other temperatures are unchecked, and many such glasses soften or crystallise below 600 K.", "cautions": ["Some of these results are doubtful; see the notes after them."], "at_300_k_w_per_m_k": 0.151, "along_x_y_and_z_at_300_k_w_per_m_k": [0.147, 0.158, 0.149], "by_temperature_w_per_m_k": {"100 K": 0.142, "150 K": 0.148, "200 K": 0.15, "250 K": 0.151, "300 K": 0.151, "400 K": 0.152, "500 K": 0.152, "600 K": 0.152}, "notes_on_the_results": {"cautions": ["In this cell, some interpolated modes away from Γ are imaginary, and are left out."]}}, "run_times": ["r²SCAN+rVV10 relaxation, perturbation theory and Allen–Feldman sums in our DFT code (100 atoms): 4,143 s on 16 vCPUs (AMD EPYC)."]}